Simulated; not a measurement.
{"formula": "CrGeMoO6", "space_group": "P4_2nm", "property": "relaxed structure and formation energy", "method": {"name": "r²SCAN+U (U = 1 eV on Cr and 2.7 eV on Mo)", "program": "dft", "known_error": "On oxides and halides with a U in our tests, it missed measured formation enthalpies by 0.03 eV per atom and volumes by 1% on average. Its competing phases and elements may have used one too. Put on one zero, their energies agreed within 0.13 meV per atom in nine of ten, but about one magnetic run in fifty ended in another state."}, "notes": ["A learned potential took the relaxation's first steps, and DFT finished it. No distortion of lower symmetry was looked for, except any that an order of spins or orbitals brings, so the crystal may be unstable against one.", "The hull is built from a list of measured and predicted phases of these elements, in the same method. Most of those were relaxed by a learned potential and then loosely by DFT, which in a few left the potential's cell as it was.", "The energies of the metals with a U, and of O₂, F₂ and Cl₂, each have a shift that is fitted to measured formation enthalpies.", "A label such as O1 counts that element's sites, in the structure's order.", "Our list of phases has no other structure of this formula, so none was compared.", "The gap in r²SCAN+U may be too narrow, but a U on Mo or W can also open a gap in a crystal that is really a metal.", "r²SCAN+U can choose the wrong magnetic order, or give one to a crystal that really has none."], "caution": "Some of these results are doubtful; see the notes after them.", "structure": {"cell": {"a": 4.508, "c": 8.976}, "sites": [["Cr", "2a", 0, 0, 0], ["Ge", "2a", 0, 0, 0.335], ["Mo", "2a", 0, 0, 0.668], ["O", "4c", 0.1919, 0.1919, 0.4967], ["O", "4c", 0.1952, 0.1952, 0.1745], ["O", "4c", 0.2041, 0.2041, 0.8355]], "relaxed_in": "r²SCAN+U (U = 1 eV on Cr and 2.7 eV on Mo)", "before_relaxation": {"source": "a calculated one from the Alexandria database", "space_group": "P4_2nm", "cell": {"a": 4.574, "c": 9.17}, "sites": [["Cr", "2a", 0, 0, 0], ["Ge", "2a", 0, 0, 0.3338], ["Mo", "2a", 0, 0, 0.6663], ["O", "4c", 0.1909, 0.1909, 0.495], ["O", "4c", 0.194, 0.194, 0.1736], ["O", "4c", 0.2017, 0.2017, 0.8333]]}}, "values": {"formation_energy_eV_per_atom": -2.076, "energy_above_hull_meV_per_atom": 3, "band_gap_eV": 1.42, "gap_is_direct": true, "least_direct_gap_eV": 1.42, "density_g_per_cm3": 5.76, "volume_Å3_per_atom": 10.13, "magnetic_order": "antiferromagnetic", "kind_of_order_is_decided_in_this_method": true, "net_moment_μB_per_formula_unit": 0.0, "dimensions_of_bonding": 3, "is_polar": true, "nearest_neighbours_Å": {"Ge–O": 1.89, "Mo–O": 1.94, "Cr–O": 1.96}, "neighbours": {"Cr": "6 O (2 at 1.96, 2 at 1.97 and 2 at 2.00 Å) [CrO₆ octahedron, angles 77 to 100°]", "Ge": "6 O (2 at 1.89 and 4 at 1.90 Å) [GeO₆ octahedron, angles 80 to 99°]", "Mo": "6 O (2 at 1.94, 2 at 1.96 and 2 at 1.99 Å) [MoO₆ octahedron, angles 77 to 101°]", "O1": "1 Ge at 1.90 Å, 1 Cr at 1.96 Å and 1 Mo at 1.96 Å", "O2": "1 Ge at 1.90 Å, 1 Mo at 1.94 Å and 1 Cr at 2.00 Å", "O3": "1 Ge at 1.89 Å, 1 Cr at 1.97 Å and 1 Mo at 1.99 Å"}, "shortest_distances_of_other_pairs_Å": {"Cr–Mo": 2.98, "Ge–Mo": 2.99, "Cr–Ge": 3.01}, "lowest_mixture_of_other_formulas": [{"formula": "CrMoO4", "space_group": "Cmmm", "share_of_atoms": 0.667, "formation_energy_eV_per_atom": -2.16, "structure_is_from": "the Materials Project"}, {"formula": "GeO2", "space_group": "P4_2/mnm", "share_of_atoms": 0.333, "formation_energy_eV_per_atom": -1.917, "structure_is_from": "the Materials Project"}], "energy_above_that_mixture_meV_per_atom": 3}, "notes_on_the_results": {"notes": ["Through its 6 O, Cr shares edges with 1 Ge and 1 Mo, and corners with 4 Ge and 4 Mo. Through its 6 O, Ge shares edges with 1 Cr and 1 Mo, and corners with 4 Cr and 4 Mo. Through its 6 O, Mo shares edges with 1 Cr and 1 Ge, and corners with 4 Cr and 4 Ge.", "The formation energy is relative to Cr's fitted energy, diamond Ge, Mo's fitted energy and O₂'s fitted energy.", "Occupations of the d shells' natural orbitals, out of 1 for each spin, with U = 1 eV on Cr and 2.7 eV on Mo: Cr, majority 0.98, 0.97, 0.96, 0.31, 0.30 and minority 0.24 × 2, 0.09 × 2, 0.07; Mo, majority 0.96, 0.40, 0.38 × 2, 0.36 and minority 0.37 × 2, 0.28, 0.27, 0.14.", "The electrons with a U may settle in several states, and this is the lowest that a search found in this cell.", "The band gap is direct, at M."]}, "run_times": {"relaxation_and_ground_state": ["The learned potential PET-OMat, first guess at the structure, which DFT may not use (18 atoms): 11 s on 4 vCPUs (AMD EPYC).", "r²SCAN+U single point, 15 runs: from 13 s (18 atoms, 64 k-points, spin-polarised, light settings) to 53 s (18 atoms, 196 k-points, spin-polarised) on 4 vCPUs (AMD EPYC), summing to 5.6 min.", "r²SCAN+U single point, 7 runs (spin-polarised): from 13 s (36 atoms, 32 k-points, light settings) to 18 s (18 atoms, 192 k-points) on 16 vCPUs (AMD EPYC), summing to 1.8 min.", "r²SCAN+U search for the lowest filling of the orbitals, 2 runs (18 atoms, 18 k-points, spin-polarised, light settings): 17 to 49 s each on 4 vCPUs (AMD EPYC).", "r²SCAN+U relaxation, 2 runs (18 atoms, 75 k-points, spin-polarised, 6 steps): 14 to 20 s each on 16 vCPUs (AMD EPYC).", "r²SCAN+U single point with band energies, 2 runs (18 atoms, 192 k-points, spin-polarised): 21 s (bands at 13 k-points) and 40 s (bands at 86 k-points) on 16 vCPUs (AMD EPYC).", "Together these used 81 vCPU-minutes."]}}